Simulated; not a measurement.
{"material": "amorphous SiO₂/largely crystalline HfO₂ with an oxide layer of 50% Ca and 50% U", "family": "dipole layers between amorphous silica and largely crystalline hafnia", "design": {"dopant": "U", "codopant": "Ca", "share": 50}, "added_cations_1e14_per_cm2": {"Ca": 3.63, "U": 3.63}, "method": "Learned potentials made this structure. NEP89 quenched the two films, and PET-MAD relaxed them, and then, with every mass set to 25 u, melted the middle of the stack at 5000 K, held it at 3200 K for 4.5 ps, cooled it to 1400 K in 9 ps and then to 100 K, and relaxed it. r²SCAN at 500 eV (PAW, Γ point, dipole correction) then relaxed it for up to 12 steps, towards 0.12 eV/Å. Atoms tagged 0 stayed where the potentials put them, and those tagged 2 moved as one body. The undoped stacks' and crystalline oxides' values were calculated beforehand in the DFT code, with the same PAW files. A threshold shift is the vacuum step of a blank, which is the same stack with a layer of HfO₂, less this stack's.", "check_against_measurements": "This method missed its check: for six elements, differences between mean shifts were 0.32 V off, where 0.25 was allowed and predicting no change gives 0.44. That supports a large change's direction, and not its size. The other quantities are unchecked. No measured shift was compared for Ca. No measured shift was compared for U.", "limits": "There is no silicon channel, gate metal or fixed charge, and the layer was put at the interface by hand. The potentials have no explicit long-range electrostatics. PET-MAD's energies favour large dipoles more than r²SCAN's do, so it probably exaggerates differences between layers. The slab's free faces can set its gap. The melt's height is fixed by an assumed volume for each oxide, which the added thickness mostly repeats.", "note": "This is one small glass. Its step scatters from glass to glass by 0.6 to 1.2 V, depending on the layer, so only the mean of many is a prediction. A state's shares are as the DFT code divides it among the atoms, and another division would give other shares.", "zero_of_the_shifts": "The blank only adds HfO₂ to HfO₂, which should shift nothing, yet its vacuum step lies 0.26 ± 0.05 V from that of the stack with no layer, for an unknown cause. So the zero of these shifts is unsure by about that much, and those from the blank were mostly more negative than the measured ones.", "threshold_shift_of_all_cells_V": {"mean": -0.321, "standard_error": 0.074, "cells": 124, "mean_from_the_stack_with_no_layer": -0.041}, "r2SCAN": {"vacuum_step_hafnia_less_silica_eV": -1.332, "slab_gap_eV": 1.012, "highest_filled_state_shares": {"O": 0.94, "Si": 0.05, "Hf": 0.0, "Ca": 0.01, "U": 0.0}, "lowest_empty_state_shares": {"O": 0.13, "Si": 0.0, "Hf": 0.01, "Ca": 0.0, "U": 0.86}, "threshold_shift_V": 0.055, "largest_force_left_eV_per_angstrom": 0.087, "dopants": {"Ca": {"effective_coordination_number": 4.56, "oxygen_bond_angstrom": 2.323, "share_of_its_oxygens_on_Si": 0.82, "share_of_its_oxygens_on_Hf": 0.0}, "U": {"effective_coordination_number": 3.98, "oxygen_bond_angstrom": 1.963, "share_of_its_oxygens_on_Si": 0.16, "share_of_its_oxygens_on_Hf": 0.58}}, "Si_O_Si_bridges": 40, "oxygens_on_one_Si": 16, "O_O_bonds": 0}, "structure_from_the_learned_potentials": {"cell_angstrom": [10.5, 10.5, 30.0], "elements": "O O O O O O Si O Si Si Si O O O O O Si Si Si O O O O O O Si Si Si O O O Si O O O O Si O O O O Si O O O O Si Si O O Si Si O O Si O O O O O Si Si Si Si O O O Si O O O Si O O Hf O O Hf Hf Hf O O O Hf O O O O Hf O O O Hf O O Hf O O O O Hf O Hf O O Hf O O O O O O Hf Hf Hf O Hf Hf O O O Hf Hf O Hf O O O Hf O Hf O O O O O O O O Hf Hf O O Hf O O O O O O Ca O U O O Ca O O U U O O U Ca O O Ca O", "tags": "010001100100101110101101100111011110100001101111011100001100000110101010222211121121122122122121222111221222211122111111122211121211212121222211111111111111111111111111", "positions_angstrom": [[2.609, 7.785, 8.47], [5.503, 9.866, 18.754], [5.663, 5.964, 8.687], [4.306, 8.141, 6.522], [8.296, 1.01, 6.358], [6.542, 8.541, 14.36], [7.036, 3.575, 12.5], [8.242, 5.737, 7.682], [5.286, 4.387, 8.621], [9.741, 2.296, 11.705], [10.488, 8.053, 6.636], [6.395, 3.799, 7.611], [0.072, 2.143, 13.052], [2.153, 3.563, 5.902], [5.249, 3.751, 10.067], [1.138, 9.692, 9.755], [1.731, 5.808, 11.311], [8.825, 5.439, 6.195], [1.275, 8.11, 9.328], [3.838, 4.085, 7.959], [4.608, 1.203, 10.295], [3.252, 6.252, 11.738], [0.274, 1.742, 6.192], [5.737, 2.61, 12.238], [8.214, 2.518, 12.151], [6.728, 1.001, 6.689], [0.624, 3.317, 6.436], [4.356, 1.46, 15.522], [7.612, 7.001, 10.046], [9.919, 0.818, 10.904], [6.477, 1.127, 8.316], [5.684, 0.272, 9.499], [0.962, 5.198, 12.524], [6.582, 10.125, 10.667], [3.173, 2.954, 11.706], [6.797, 8.0, 7.706], [0.96, 3.476, 9.556], [1.538, 8.068, 6.118], [9.853, 0.628, 8.386], [2.889, 5.972, 6.446], [6.051, 10.086, 6.265], [4.238, 6.965, 12.793], [1.467, 1.883, 9.534], [4.785, 4.361, 5.542], [5.757, 0.61, 15.44], [1.818, 4.754, 10.017], [3.013, 6.027, 15.551], [0.434, 0.644, 9.612], [9.567, 6.902, 5.898], [10.165, 3.37, 10.557], [7.186, 6.476, 11.573], [8.1, 8.408, 13.88], [9.976, 4.324, 5.866], [4.895, 9.647, 8.586], [7.15, 6.618, 8.499], [6.222, 2.207, 5.705], [8.627, 2.062, 15.208], [1.097, 7.208, 10.636], [7.487, 4.775, 5.433], [0.604, 3.731, 7.99], [3.409, 4.463, 6.425], [5.507, 8.925, 7.268], [6.265, 3.812, 5.991], [4.558, 2.661, 11.072], [5.702, 6.796, 12.089], [0.049, 7.833, 8.287], [6.825, 4.212, 13.961], [2.859, 7.511, 6.886], [7.397, 4.882, 11.569], [9.984, 9.557, 6.287], [8.154, 7.448, 12.494], [9.77, 0.587, 6.779], [8.944, 3.529, 22.553], [1.951, 8.78, 22.56], [7.195, 10.194, 23.039], [3.695, 1.134, 24.567], [9.332, 1.65, 19.662], [3.537, 0.576, 18.991], [0.262, 0.352, 18.706], [5.446, 2.281, 24.141], [4.307, 8.796, 16.367], [7.09, 7.753, 17.391], [3.7, 8.825, 24.519], [5.667, 4.741, 15.453], [7.152, 7.501, 20.125], [1.948, 6.058, 22.751], [7.197, 6.385, 24.563], [8.867, 9.676, 18.845], [7.196, 4.944, 23.037], [1.947, 3.53, 22.556], [8.798, 4.628, 18.901], [5.449, 3.527, 22.554], [3.696, 10.193, 23.042], [0.168, 7.289, 20.7], [8.946, 8.778, 22.557], [3.686, 5.68, 18.905], [0.198, 6.384, 24.565], [5.445, 0.806, 22.753], [7.197, 1.135, 24.563], [7.103, 1.896, 17.829], [0.151, 5.684, 19.215], [7.048, 5.212, 16.688], [8.945, 2.282, 24.138], [3.698, 3.576, 24.513], [1.914, 6.668, 19.022], [1.949, 7.529, 24.143], [1.947, 0.808, 22.752], [0.196, 1.136, 24.566], [3.698, 6.383, 24.564], [4.886, 1.906, 19.633], [3.996, 7.439, 20.076], [3.83, 4.757, 20.813], [0.196, 10.195, 23.041], [3.697, 4.944, 23.037], [9.059, 8.437, 20.453], [0.6, 4.529, 17.653], [5.482, 3.639, 20.483], [9.18, 8.445, 16.951], [7.23, 4.725, 20.961], [7.132, 2.266, 20.748], [1.854, 1.625, 19.026], [5.447, 7.53, 24.139], [1.947, 2.281, 24.141], [0.196, 8.826, 24.516], [5.48, 8.642, 20.451], [3.723, 9.933, 20.846], [3.607, 0.899, 14.222], [8.946, 0.805, 22.751], [1.972, 8.35, 20.402], [5.445, 8.778, 22.554], [7.357, 5.951, 18.49], [7.213, 10.03, 20.885], [5.447, 6.056, 22.748], [1.353, 2.178, 15.311], [7.194, 8.827, 24.513], [3.024, 3.885, 18.286], [7.197, 3.578, 24.515], [4.145, 5.899, 16.782], [0.194, 3.577, 24.512], [0.196, 4.945, 23.038], [8.947, 7.53, 24.142], [8.947, 6.057, 22.751], [0.206, 9.833, 20.769], [8.872, 3.433, 20.509], [0.06, 4.557, 20.859], [7.922, 9.99, 16.375], [4.715, 3.038, 15.648], [4.246, 6.028, 14.258], [2.066, 7.256, 15.476], [2.023, 9.568, 18.861], [1.94, 3.427, 13.436], [0.146, 9.72, 16.941], [1.759, 3.004, 17.039], [2.353, 4.549, 15.476], [8.564, 9.873, 13.355], [2.59, 9.267, 14.841], [10.497, 1.732, 17.235], [3.936, 8.501, 13.118], [6.078, 9.284, 16.395], [9.931, 0.914, 14.927], [9.333, 7.109, 18.521], [3.555, 1.118, 16.951], [7.252, 0.839, 19.275], [8.585, 9.399, 11.098], [5.628, 5.03, 18.954], [9.006, 7.812, 15.076], [5.326, 10.365, 12.897], [0.61, 10.2, 14.314]]}, "structure_after_r2SCAN": {"cell_angstrom": [10.5, 10.5, 30.0], "elements": "O O O O O O Si O Si Si Si O O O O O Si Si Si O O O O O O Si Si Si O O O Si O O O O Si O O O O Si O O O O Si Si O O Si Si O O Si O O O O O Si Si Si Si O O O Si O O O Si O O Hf O O Hf Hf Hf O O O Hf O O O O Hf O O O Hf O O Hf O O O O Hf O Hf O O Hf O O O O O O Hf Hf Hf O Hf Hf O O O Hf Hf O Hf O O O Hf O Hf O O O O O O O O Hf Hf O O Hf O O O O O O Ca O U O O Ca O O U U O O U Ca O O Ca O", "tags": "010001100100101110101101100111011110100001101111011100001100000110101010222211121121122122122121222111221222211122111111122211121211212121222211111111111111111111111111", "positions_angstrom": [[2.609, 7.785, 8.47], [6.042, 9.546, 18.553], [5.663, 5.964, 8.687], [4.306, 8.141, 6.522], [8.296, 1.01, 6.358], [6.996, 8.25, 14.267], [7.176, 3.515, 12.364], [8.242, 5.737, 7.682], [5.286, 4.387, 8.621], [9.843, 2.228, 11.668], [10.488, 8.053, 6.636], [6.395, 3.799, 7.611], [0.23, 2.09, 12.98], [2.153, 3.563, 5.902], [5.277, 3.683, 10.032], [1.178, 9.695, 9.698], [1.835, 5.831, 11.271], [8.825, 5.439, 6.195], [1.29, 8.111, 9.313], [3.838, 4.085, 7.959], [4.724, 1.105, 10.388], [3.394, 6.201, 11.65], [0.274, 1.742, 6.192], [5.827, 2.62, 12.214], [8.314, 2.402, 12.107], [6.728, 1.001, 6.689], [0.624, 3.317, 6.436], [4.842, 1.18, 15.338], [7.705, 6.991, 9.989], [10.007, 0.775, 10.869], [6.477, 1.127, 8.316], [5.754, 0.222, 9.487], [1.073, 5.275, 12.511], [6.724, 10.018, 10.563], [3.232, 2.917, 11.656], [6.797, 8.0, 7.706], [1.021, 3.476, 9.536], [1.538, 8.068, 6.118], [9.853, 0.628, 8.386], [2.889, 5.972, 6.446], [6.051, 10.086, 6.265], [4.434, 6.83, 12.713], [1.529, 1.881, 9.47], [4.785, 4.361, 5.542], [6.278, 0.399, 15.215], [1.866, 4.769, 9.986], [3.362, 5.859, 15.482], [0.491, 0.65, 9.561], [9.567, 6.902, 5.898], [10.252, 3.342, 10.561], [7.369, 6.348, 11.478], [8.538, 8.179, 13.698], [9.976, 4.324, 5.866], [4.895, 9.647, 8.586], [7.15, 6.618, 8.499], [6.222, 2.207, 5.705], [9.053, 1.947, 15.159], [1.169, 7.233, 10.639], [7.487, 4.775, 5.433], [0.604, 3.731, 7.99], [3.409, 4.463, 6.425], [5.507, 8.925, 7.268], [6.265, 3.812, 5.991], [4.634, 2.604, 11.073], [5.899, 6.689, 12.006], [0.049, 7.833, 8.287], [7.091, 4.234, 13.794], [2.859, 7.511, 6.886], [7.532, 4.753, 11.345], [9.984, 9.557, 6.287], [8.453, 7.216, 12.342], [9.77, 0.587, 6.779], [9.51, 3.166, 22.338], [2.517, 8.417, 22.345], [7.76, 9.831, 22.824], [4.26, 0.771, 24.353], [9.876, 1.339, 19.428], [4.104, 0.26, 18.817], [0.838, 0.021, 18.516], [6.012, 1.918, 23.926], [4.869, 8.551, 16.143], [7.641, 7.493, 17.125], [4.265, 8.462, 24.304], [5.957, 4.541, 15.341], [7.686, 7.177, 19.889], [2.513, 5.695, 22.536], [7.763, 6.022, 24.348], [9.408, 9.375, 18.621], [7.762, 4.581, 22.822], [2.512, 3.167, 22.341], [9.296, 4.343, 18.695], [6.015, 3.164, 22.34], [4.261, 9.83, 22.827], [0.692, 6.977, 20.492], [9.512, 8.415, 22.342], [4.196, 5.328, 18.766], [0.763, 6.021, 24.35], [6.01, 0.444, 22.538], [7.762, 0.772, 24.348], [7.63, 1.55, 17.641], [0.654, 5.388, 19.012], [7.427, 4.91, 16.494], [9.511, 1.918, 23.924], [4.263, 3.213, 24.298], [2.446, 6.328, 18.858], [2.514, 7.166, 23.928], [2.512, 0.445, 22.537], [0.761, 0.773, 24.351], [4.264, 6.02, 24.349], [5.459, 1.581, 19.431], [4.533, 7.097, 19.907], [4.366, 4.376, 20.62], [0.762, 9.832, 22.826], [4.262, 4.581, 22.822], [9.589, 8.12, 20.232], [1.149, 4.156, 17.549], [6.049, 3.307, 20.279], [9.744, 8.154, 16.701], [7.787, 4.374, 20.762], [7.697, 1.919, 20.547], [2.41, 1.303, 18.829], [6.013, 7.167, 23.924], [2.512, 1.918, 23.926], [0.761, 8.463, 24.302], [6.018, 8.306, 20.249], [4.296, 9.605, 20.646], [4.032, 0.594, 14.103], [9.512, 0.442, 22.536], [2.522, 8.007, 20.198], [6.01, 8.415, 22.339], [7.876, 5.68, 18.236], [7.787, 9.669, 20.678], [6.013, 5.693, 22.534], [1.813, 1.983, 15.086], [7.76, 8.464, 24.298], [3.642, 3.517, 18.049], [7.762, 3.215, 24.3], [4.558, 5.683, 16.651], [0.759, 3.214, 24.297], [0.762, 4.582, 22.823], [9.513, 7.167, 23.927], [9.513, 5.694, 22.536], [0.748, 9.51, 20.544], [9.424, 3.123, 20.291], [0.603, 4.233, 20.638], [8.509, 9.749, 16.163], [5.09, 2.777, 15.48], [4.488, 5.866, 14.139], [2.392, 7.071, 15.546], [2.603, 9.24, 18.676], [2.02, 3.488, 13.341], [0.751, 9.377, 16.784], [2.307, 2.685, 16.841], [2.731, 4.368, 15.381], [8.913, 9.65, 13.143], [2.89, 9.113, 14.906], [11.047, 1.42, 17.035], [4.162, 8.346, 13.106], [6.624, 9.083, 16.215], [10.306, 0.774, 14.795], [9.86, 6.814, 18.278], [4.092, 0.777, 16.776], [7.835, 0.498, 19.079], [8.759, 9.262, 10.903], [6.161, 4.766, 18.799], [9.537, 7.592, 14.821], [5.548, 10.112, 12.721], [0.968, 10.063, 14.148]]}, "run_times": ["melt and quench of 2 cells with the learned potential PET-MAD, 64 runs (168 atoms): 3,967 to 7,503 s each on 4 vCPUs (AMD EPYC).", "r²SCAN relaxation, 128 runs (168 atoms): 435 to 2,648 s each on 16 vCPUs (AMD EPYC, Intel Xeon).", "HSE06 single point, 4 runs (168 atoms): 721 to 2,052 s each on 16 vCPUs (AMD EPYC, Intel Xeon)."]}